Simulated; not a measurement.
{"formula": "Ag3AsO4", "space_group": "C2/c", "property": "refractive index and optical absorption", "method": {"name": "r²SCAN by independent particles, moved to HSE06's gap, without excitons, local fields, phonons or spin–orbit coupling", "program": "dft", "known_error": "In our tests on 54 crystals with direct gaps over 1.2 eV, it missed the refractive index measured below the gap by 3% on average, while Abbe numbers were about a quarter too high, and absorption near the edge was often only half the measured."}, "notes": ["The onsets share the error of HSE06's gap. In our tests on 80 compounds of Cu or Ag, HSE06 missed the measured gap by 0.35 eV on average, and was usually too narrow.", "The remaining notes are on the crystal's structure and ground state.", "r²SCAN puts Cu's and Ag's filled d levels too high, so such a compound's gap is typically 0.8 to 1.5 eV too narrow, and can close."], "caution": "Some of these results are doubtful; see the notes after them.", "structure": {"cell": {"a": 10.14, "b": 4.985, "c": 10.296, "beta": 115.47}, "sites": [["Ag", "4a", 0, 0, 0], ["Ag", "8f", 0.2348, 0.4473, 0.0924], ["As", "4e", 0, 0.5202, 0.25], ["O", "8f", 0.0897, 0.3252, 0.3973], ["O", "8f", 0.1214, 0.2841, 0.7195]], "relaxed_in": "r²SCAN", "starting_structure": "a guess, made by putting other elements into another crystal's structure, and relaxing or resizing it with learned potentials"}, "values": {"refractive_index_at_long_wavelengths": 2.15, "electronic_permittivity": 4.62, "refractive_index_at_589_nm": 2.34, "refractive_index_at_589_nm_by_polarisation": {"at 45° from a": 2.26, "along b": 2.37, "at 20° from c": 2.37}, "birefringence_at_long_wavelengths": 0.058, "birefringence_at_589_nm": 0.118, "abbe_number": null, "onset_of_direct_absorption_at_1_per_μm_eV": 2.02, "onset_above_band_gap_eV": 0.73, "onset_of_direct_absorption_at_10_per_μm_eV": 3.2, "direct_absorption_at_589_nm_per_μm": 1.3, "efficiency_of_an_ideal_solar_cell_0.5_μm_thick_by_direct_absorption_percent": 12.8}, "ground_state": {"method": "r²SCAN", "program": "dft", "energy_above_hull_meV_per_atom": 0, "magnetic_order": "none"}, "notes_on_the_results": {"notes": ["Every transition is moved up by 1.02 eV, which makes the least direct gap 1.80 eV, as in HSE06. The band gap in HSE06 is 1.30 eV, and without phonons nothing is absorbed between the two.", "The transition across r²SCAN's least direct gap, at Γ, is forbidden or nearly so: its Kane energy 2|p|²/m is under 0.01 eV. The first transition at that point whose mean Kane energy is 1 eV or more lies 2.81 eV higher.", "Some polarisation reaches 1 per μm at 1.94 eV, and at 2.25 eV all of them do, a spread of 0.31 eV. The first polarisation lies along b and the last at 56° from a, 90° apart. In between, the strongest absorption falls back to 1.2 per μm, at 2.01 eV.", "Up to 9 eV, the mean ε₂, smoothed, has a peak of 4.2 at 5.9 eV.", "Light of 589 nm lies above the direct gap, so the index there is the real part of a complex one, which we haven't tested and which can change fast with the wavelength. The mean index rises by 0.0593 from 656 to 486 nm, for an Abbe number of 22.6, which doesn't count, since the crystal absorbs at or near those wavelengths.", "Sunlight (AM1.5G) offers 35.9 mA/cm² above the band gap of 1.30 eV, of which a film 500 nm thick on a mirror, with no reflection at its front, absorbs 14.2 by direct transitions. With only the radiative loss of a perfect absorber with that gap, a film's efficiency would be 12.8%. With so indirect a gap a real film also absorbs with a phonon's help, as silicon does, and could be far more efficient. That is as uncertain as the absorption near the edge.", "The shift exceeds the gap that it corrects, so the strength of the absorption near the edge is uncertain. Local fields, which are strong in a molecule or a molecular ion, would lower the index most along its bonds, and can halve the birefringence."]}, "run_times": {"this_property": ["HSE06 single point with band energies (16 atoms, 64 k-points, bands at 1 k-point): 43 s on 16 vCPUs (AMD EPYC).", "r²SCAN single point with independent-particle optics, 2 runs (16 atoms, 128 k-points): 33 s (1 k-point for the optics, 22 empty bands) and 9.3 min (50 empty bands) on 4 vCPUs (AMD EPYC).", "Together these used 51 vCPU-minutes."]}}